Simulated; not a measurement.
{"formula": "Na4SrSb2", "space_group": "R-3m", "property": "effective masses", "method": {"name": "r²SCAN+rVV10 without spin–orbit coupling or phonons, as the bare bands' conductivity masses, averaged over each edge's carriers at 300 K", "program": "The DFT code and BoltzTraP2 26.3.1", "known_error": "In our tests against HSE06 with spin–orbit coupling, r²SCAN's mean masses were 8% off for the electrons of 12 semiconductors and 13% off for the holes of nine, which were mostly too light."}, "notes": ["A carrier's mass is the harmonic mean over directions.", "The distance to the next band is the least at one k-point, among the states within 0.1 eV of the edge.", "Spin–orbit coupling on its heavy atoms can change the masses markedly.", "Coordinates of k are in the reciprocal axes of the conventional cell.", "The remaining notes are on the crystal's structure and ground state.", "The gap in r²SCAN+rVV10 is typically 20 to 30% too narrow, by our tests.", "With spin–orbit coupling a gap in r²SCAN+rVV10 is usually too narrow, so it needn't be nearer the real one than the gap without."], "values": {"electron_mass_mₑ": 0.14, "electron_masses_by_direction_mₑ": {"in the ab plane": 0.15, "along c": 0.12}, "electron_density_of_states_mass_mₑ": 0.14, "effective_density_of_conduction_states_at_300_K_per_cm3": 1.2e+18, "conduction_bottom_at": "Γ", "distance_to_the_next_conduction_band_eV": 1.18, "hole_mass_mₑ": 0.59, "hole_masses_by_direction_mₑ": {"in the ab plane": 1.8, "along c": 0.25}, "hole_density_of_states_mass_mₑ": 1.9, "effective_density_of_valence_states_at_300_K_per_cm3": 6.6e+19, "valence_top_at": "near k = (0.06, 0.05, 0)", "distance_to_the_next_valence_band_eV": 0.05}, "structure": {"cell": {"a": 5.233, "c": 26.063}, "sites": [["Na", "6c", 0, 0, 0.1372], ["Na", "6c", 0, 0, 0.4066], ["Sr", "3a", 0, 0, 0], ["Sb", "6c", 0, 0, 0.2587]], "relaxed_in": "r²SCAN+rVV10", "starting_structure": "a calculated one from the Alexandria database"}, "ground_state": {"method": "r²SCAN+rVV10", "program": "dft", "energy_above_hull_meV_per_atom": 29, "magnetic_order": "none"}, "run_times": {"this_property": ["r²SCAN+rVV10 single point with band energies, 2 runs (7 atoms, 49 k-points): 8 s (bands at 35 k-points) and 9 s (bands at 1 k-point) on 4 vCPUs (Intel Xeon).", "r²SCAN+rVV10 single point with band energies, 5 runs (7 atoms, 49 k-points): from 7 s (bands at 320 k-points) to 15 s (bands at 258 k-points) on 16 vCPUs (Intel Xeon), summing to 57 s.", "BoltzTraP2, band interpolation and Boltzmann transport (7 atoms, 5 bands, 685 irreducible k-points): 22 s on 4 vCPUs (AMD EPYC).", "Together these used 18 vCPU-minutes."]}}